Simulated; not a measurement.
{"formula": "MgTeO4", "space_group": "P2/c", "property": "point defect", "of": {"defect": "Sm on Mg's site"}, "method": {"name": "r²SCAN supercell at one k-point, searched from several starting structures in PBEsol, relaxed in VASP, given its energies by single points in our DFT code, corrected for its size, and set against HSE06's band edges, with the 4f electrons of Sm held in the core, as many as Sm³⁺ has", "program": "VASP 6.6.1 for the supercells' structures, with our DFT code for their energies, our DFT code for the band edges and the permittivity, and pydefect 0.10.1 for the correction", "known_error": "This sort of defect wasn't checked systematically, but donors' levels deeper than 0.1 eV were 0.4 eV from measured ones on average, and anion vacancies' 0.6 eV; any level at which the 4f shell of Sm gains or loses an electron is missing, and so is any charge that needs one; formation energies were 0.5 eV off for Schottky and Frenkel pairs, nearly all in halides, and a like calculation of neutral oxygen vacancies was 0.8 eV off. All those tests but the oxygen vacancies' had VASP's energies for the supercells, and not our DFT code's. The cells weren't relaxed again in our DFT code, which would usually change the energies only slightly."}, "notes": ["Charges from +1 to −1 were calculated, in a supercell of 96 atoms whose images lie 10.9 Å apart. There, at one mean-value k-point, away from Γ, VASP relaxed ten defect structures with PBEsol, and then, with r²SCAN, the best at each charge that the defect held. A relaxation stops, often at its first step in the second functional, once it is predicted to gain under 4 meV more in the first or 8 meV in the second, and that gain is counted. One that runs out of steps may have up to 50 meV left. The size correction (after Kumagai and Oba) uses a static permittivity of 8.5 to 11.0 by axis.", "The remaining notes are on the crystal's structure and ground state.", "The gap in r²SCAN is typically 20 to 30% too narrow, by our tests."], "caution": "Some of these results are doubtful; see the notes after them.", "structure": {"cell": {"a": 4.689, "b": 5.599, "c": 5.038, "beta": 93.11}, "sites": [["Mg", "2e", 0, 0.1525, 0.25], ["Te", "2f", 0.5, 0.6662, 0.25], ["O", "4g", 0.24, 0.1229, 0.5949], ["O", "4g", 0.2818, 0.395, 0.0665]], "relaxed_in": "r²SCAN", "starting_structure": "a calculated one from the Materials Project"}, "values": {"host_band_gap_eV": 3.62, "stable_charges": [1, 0], "further_charges_may_be_stable": true, "transition_levels": [{"charges": "+1/0", "above_valence_band_eV": null, "below_conduction_band_eV": null}], "formation_energy_with_fermi_level_at_valence_band_top_eV": {"+1": -0.95, "0": null}, "formation_energy_with_fermi_level_in_mid_gap_eV": 0.86, "growth_for_these_energies": {"chemical_potentials_from_elements_at_0_K_eV": {"Sm": -8.76, "Mg": -5.38}, "in_equilibrium_with": ["solid Mg₃TeO₆ from the Materials Project", "solid Mg₂Te₃O₈ from the Materials Project", "solid Sm₂Te₄O₁₁ from the Materials Project"]}, "unpaired_electrons_outside_4f_shells": {"+1": 0, "0": 1}}, "ground_state": {"method": "r²SCAN", "program": "our DFT code", "energy_above_hull_meV_per_atom": 0, "magnetic_order": "none"}, "notes_on_the_results": {"notes": ["Aligned by the mean electrostatic potential, HSE06's valence-band top lies 0.88 eV below r²SCAN's, and its conduction-band bottom 0.30 eV above r²SCAN's, whose gap is 2.43 eV with the supercell's settings. These values leave out spin–orbit coupling, which hardly changes the ground state's gap. Unless it is said below, a deep level stays put while those edges move, so its depth changes by that edge's shift.", "The formation energies and levels are from single points in our DFT code with r²SCAN, at the same k-point, on the structures that VASP relaxed: the perfect cell's and the defect's at a charge of +1, and also as the trapped electron distorts it. The elements' energies are our DFT code's too, as the chemical potentials are. The structures, the spins, the orbitals that decide which states count and the relaxation that follows a capture are VASP's. So are r²SCAN's own gap and band edges above. Our DFT code holds the 4f electrons of Sm in the core too, with an f projector that was set by agreement with VASP.", "It isn't known whether the defect can turn negative.", "At a charge of +1, it has 6 O at 2.22 to 2.32 Å, where Mg had 6 O at 2.02 to 2.14 Å. At a charge of 0 the defect has the localised electron. 27% of its orbital is on one Te, with 61% in all on six O nearby. The Te's 6 bonds to O, of 1.83 to 2.03 Å, lengthen by between 0.04 and 0.21 Å.", "By these energies the crystal can't form from O₂ at 1000 K and 1 bar (−1.10 eV for O), so the growth that needs the least of that gas is taken, whether or not it is the best. The competing phases have Sm only as trivalent, so a real phase with another valence could raise the defect's least cost.", "The following capture's numbers are only for information, and aren't settled, since the energy of one of its two charges isn't. At a charge of 0 the defect can capture a hole from the valence-band top, which frees 2.95 eV. The atoms then move, by 2.4 amu^½ Å in mass-weighted distance, and give 1.37 eV to phonons, so the emission peaks at 1.58 eV. Of that relaxation, 0.30 eV is the correction for the cell's size, mostly for the ions' polarisation beyond it. The motion and its forces are only those within the cell. By the forces that set off that motion, the phonons' mean energy is 65 meV, and so the Huang–Rhys factor is 21. That makes the band 0.70 eV wide at half its height in the cold, and 0.76 eV at 300 K. The two states' parabolas cross 0.46 eV up, which is the classical barrier to capture without light. Any error in HSE06's gap passes into these energies.", "The 4f electrons of Sm are held in the core, so any band edge, level or trapping that they would bring is left out. At a charge of −1 the extra electrons spread widely from each of the search's usual starting structures that settled in PBEsol, whose conduction band lies too low. So four distorted starting structures were relaxed again at a k-point where that band lies 0.35 eV higher. None gave a settled structure with those electrons localised in the gap. A DX centre isn't ruled out.", "At a charge of 0 the electron is loosely trapped. In our tests such ones came out up to 1.1 eV deeper than in HSE06, so that charge's energy and levels aren't settled.", "These numbers aren't settled, and are only for information. With the Fermi level at the valence-band top, the formation energy came out at 2.00 eV at a charge of 0. A localised carrier's energy is from an orbital of the distorted cell without it, and moves with its band edge from r²SCAN to HSE06. Counted from the valence-band top, the runs put the level (+1/0) at 2.95 eV.", "With the Fermi level less than 0.95 eV above the valence-band top its energy is below zero, so it would form until it had pushed the Fermi level back.", "Only the nearest neighbours are listed, so longer bonds may be left out. HSE06 often makes so wide a gap too narrow, by a few tenths of an eV or, in the widest, by over 2 eV, so levels may lie further from one edge or both than is given, and one just inside the true gap may be missed. The edges' error also passes into the formation energies of charged states, and of those with a shallow or localised carrier."]}, "run_times": {"this_property": ["Our DFT code, r²SCAN single point (12 atoms, 72 k-points): 8 s on 4 vCPUs (Intel Xeon Platinum 8488C).", "Our DFT code, HSE06 single point with band energies (12 atoms, 72 k-points, bands at 1 k-point): 50 s on 16 vCPUs (Intel Xeon).", "Our DFT code, r²SCAN single point with band energies (12 atoms, 160 k-points, bands at 4 k-points): 12 s on 4 vCPUs (Intel Xeon).", "Our DFT code, r²SCAN DFPT Γ-point phonons, permittivity and Born charges with their ground state (12 atoms, 108 k-points, further k-points of its own for the field's response): 76 s on 4 vCPUs (AMD EPYC).", "pydefect, finite-size charge corrections, 17 runs: 2 to 4 s each on 4 vCPUs, summing to 46 s.", "Our DFT code, r²SCAN single point, 2 runs (96 atoms, 1 k-point, charged cell): 10 to 11 s each on 16 vCPUs (Intel Xeon).", "Our DFT code, r²SCAN single point (96 atoms, 1 k-point): 41 s on 4 vCPUs (Intel Xeon).", "Our DFT code, r²SCAN single point with band energies (12 atoms, 160 k-points, bands at 18 k-points): 11 s on 4 vCPUs (Intel Xeon).", "Its runs, timed or not, include those on the perfect crystal, and any on an element, but not those behind its hull of competing phases."]}}